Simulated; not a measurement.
{"formula": "MgCr6P4", "space_group": "P-6m2", "property": "electric field gradients and quadrupole couplings", "method": {"name": "r²SCAN", "program": "dft", "known_error": "In our tests on 74 crystals, none a known magnet or with a U, 83 quadrupole couplings lay typically 10% from the measured ones, but small ones can be far off, and in four salts with nearly degenerate d orbitals Fe's Mössbauer splittings were mostly 1.6 to 3 times too large."}, "notes": ["The gradients are for atoms at rest. Vzz is the tensor's principal value of largest size. A coupling is the size of eQVzz/h, for the isotope's tabulated quadrupole moment Q (Stone, IAEA, INDC(NDS)-0833, 2021). A site's number counts its element's sites in the structure's order.", "The remaining notes are on the crystal's structure and ground state.", "r²SCAN puts the magnetic metals Cr, Fe and Co too low in energy beside many of their compounds, so one that has been made can seem unstable, most of all where that element is among its competing phases.", "r²SCAN can give a metal moments that are too large, or that the real one lacks, and can choose the wrong order.", "r²SCAN's large moments on Cr made several metals' volumes over 5% too large in our tests."], "caution": "The crystal's structure or ground state is in some doubt; see the notes after the results.", "values": {"sites": {"Mg": {"Vzz_1e21_V_per_m2": 0.23, "asymmetry": 0.0, "Vzz_axis": "at right angles to c", "isotope": "25Mg", "quadrupole_coupling_size_MHz": 1.1, "highest_NQR_line_MHz": 0.331}, "Cr1": {"Vzz_1e21_V_per_m2": -3.0, "asymmetry": 0.09, "isotope": "53Cr", "quadrupole_coupling_size_MHz": 10.9, "highest_NQR_line_MHz": 5.44}, "Cr2": {"Vzz_1e21_V_per_m2": 2.52, "asymmetry": 0.46, "isotope": "53Cr", "quadrupole_coupling_size_MHz": 9.13, "highest_NQR_line_MHz": 4.72}, "P1": {"Vzz_1e21_V_per_m2": -2.84, "asymmetry": 0.28}, "P2": {"Vzz_1e21_V_per_m2": -1.8, "asymmetry": 0.61}}}, "structure": {"cell": {"a": 7.097, "c": 3.498}, "sites": [["Mg", "1a", 0, 0, 0], ["Cr", "3j", 0.5397, 0.4603, 0], ["Cr", "3k", 0.2052, 0.7948, 0.5], ["P", "1c", "1/3", "2/3", 0], ["P", "3k", 0.8244, 0.1756, 0.5]], "relaxed_in": "r²SCAN", "starting_structure": "a calculated one from the Open Quantum Materials Database"}, "ground_state": {"method": "r²SCAN", "program": "dft", "energy_above_hull_meV_per_atom": 14, "magnetic_order": "antiferromagnetic"}, "notes_on_the_results": {"notes": ["At Cr1, Cr2, P1 and P2, a coarser mesh of k-points may change the gradient by up to a quarter, or by 0.04 × 10²¹ V/m² where it is small.", "The gradients are those of the magnetic state, whose order, uneven filling of the orbitals or slight distortion can give a site a gradient or an asymmetry that the structure's symmetry forbids. Where it makes a site's atoms differ, the largest is given. Vzz runs from −3.00 to −2.46 at Cr1, from +2.00 to +2.52 at Cr2 and from −1.80 to −1.50 at P2. An NQR line leaves out the hyperfine field of that order, which would split it.", "The remaining notes are on the crystal's structure and ground state.", "A non-collinear magnetic order, of which none was calculated, is likely to be lower.", "In its magnetic order, a distortion strains the crystal by up to 0.5% and shifts atoms by up to 0.08 Å, which is averaged out in the structure that is given."]}, "run_times": {"this_property": ["r²SCAN single point with electric field gradients, 2 runs (22 atoms, spin-polarised): 56 s (300 k-points) and 3.0 min (616 k-points) on 16 vCPUs."]}}